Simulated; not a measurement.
{"formula": "KCN", "space_group": "R3m", "property": "orbital make-up of the electronic states", "method": {"name": "r²SCAN, with Löwdin's projections of the states", "program": "our DFT code", "known_error": "In our tests on 61 crystals, our DFT code and VASP agreed within 0.05 eV on a centre and 1 point on a share nine times in ten, but another choice of orbitals often changes a share by 10 to 60% of itself, and typically moves a centre by 0.1 eV, or by 0.3 for an early metal's d and 0.7 for a metal's p."}, "notes": ["Our DFT code projects the states on free atoms' orbitals, made orthogonal by Löwdin's method, and our own script averages over energy, so counts and shares are approximate.", "A shell's centre is the mean energy of the middle 80% of its filled states, over all its element's atoms, and its marks are the means around their 10% and 90% points. Its count includes its share of the bonds, so a formally empty shell has one too.", "What a shell has below the lowest energy that is counted, as in the 2s bands of N, O and F, is left out, so its count can be short.", "Energies are from the valence-band top, and states are counted down to −12 eV, or −17 for K 3p. A shell may have gaps between its marks, so its centre is a mean and needn't be a level. Weight in a distant band can pull a mark far out, and the centre too.", "The shares of the highest filled and the lowest empty state are means over any states that are degenerate with them. Those within 0.3 eV can differ, since a flatter band nearby can outweigh that state.", "The rest of the states lies in shells that aren't named, such as most elements' outer s, or in no orbital, as between the atoms. Most metals' empty p shells aren't projected on, so their neighbours' counts and shares take in part of that weight.", "The remaining notes are on the crystal's structure and ground state.", "The gap in r²SCAN is typically 20 to 30% too narrow, by our tests."], "structure": {"cell": {"a": 5.321, "c": 7.08}, "sites": [["K", "3a", 0, 0, 0], ["C", "3a", 0, 0, 0.4315], ["N", "3a", 0, 0, 0.5967]], "relaxed_in": "r²SCAN", "starting_structure": "a calculated one from the Materials Project"}, "values": {"filled_shells": {"K 3p": {"electrons_per_atom": 6.0, "centre_eV": -11.54, "lower_mark_eV": -11.7, "upper_mark_eV": -11.4}, "C 2p": {"electrons_per_atom": 2.5, "centre_eV": -1.5, "lower_mark_eV": -2.8, "upper_mark_eV": -0.4}, "N 2p": {"electrons_per_atom": 3.7, "centre_eV": -2.17, "lower_mark_eV": -4.1, "upper_mark_eV": -0.8}}, "shares_within_0.3_eV_of_the_valence_band_top_percent": {"C 2p": 39, "N 2p": 25, "the rest": 36}, "shares_within_0.3_eV_of_the_conduction_band_bottom_percent": {"C 2p": 46, "N 2p": 26, "the rest": 28}, "shares_of_the_highest_filled_state_percent": {"C 2p": 40, "N 2p": 24, "the rest": 36}, "shares_of_the_lowest_empty_state_percent": {"C 2p": 47, "N 2p": 26, "the rest": 27}}, "ground_state": {"method": "r²SCAN", "program": "our DFT code", "energy_above_hull_meV_per_atom": 150, "magnetic_order": "none"}, "notes_on_the_results": {"notes": ["The highest energy at which K 3p holds most of the states is −11.37 eV, and the next band begins 6.95 eV above that.", "The remaining notes are on the crystal's structure and ground state.", "The crystal's relaxation began in space group Cm with 3 atoms in the primitive cell, and ended within 0.03 Å of the higher symmetry of space group R3m.", "Another structure of this formula, one from the Materials Project in space group Cc, lies 27 meV per atom below the crystal."]}, "run_times": {"this_property": ["Our DFT code, r²SCAN single point with density of states (3 atoms, 7×7×7 k-mesh, 14×14×14 k-mesh for the density of states): 44 s on 4 vCPUs (Intel Xeon)."]}}